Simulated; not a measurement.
{"formula": "BiGaS3", "space_group": "Ama2", "property": "spin–orbit splittings at the band edges", "method": {"name": "r²SCAN with spin–orbit coupling", "program": "dft", "known_error": "In our tests on 11 semiconductors with no atom heavier than tellurium, r²SCAN's split-off energies were typically 5% under the measured ones (in Carrier and Wei, arXiv:cond-mat/0403409), while its gaps are usually too narrow, and its spin splittings have had only one test against measurement (Sakano et al., arXiv:1205.3005)."}, "notes": ["The bands, and so the gap, were made self-consistent with spin–orbit coupling, with no atom moved.", "Coordinates of k are in the reciprocal axes of the conventional cell.", "The remaining notes are on the crystal's structure and ground state.", "Without spin–orbit coupling, the gap in r²SCAN+rVV10 of a compound of Pb, Bi or Po can be far wider than the real one, as it is in PbTe and Bi₂Te₃.", "With spin–orbit coupling a gap in r²SCAN+rVV10 is usually too narrow, so it needn't be nearer the real one than the gap without."], "caution": "The crystal's structure or ground state is in some doubt; see the notes after the results.", "values": {"r²SCAN_gap_without_the_coupling_eV": 2.0, "r²SCAN_gap_with_the_coupling_eV": 1.58, "valence_top_at": "near k = (0.17, 0, 0)", "conduction_bottom_at": "near k = (0.01, 0.99, 0.01)", "valence_spin_splitting_meV": 15, "conduction_spin_splitting_meV": 15, "conduction_spin_splitting_coefficient_α_eV_Å": 0.44}, "structure": {"cell": {"a": 3.872, "b": 21.377, "c": 6.173}, "sites": [["Bi", "4b", 0.25, 0.1625, 0], ["Ga", "4b", 0.25, 0.3874, 0.0495], ["S", "4b", 0.25, 0.0693, 0.7074], ["S", "4b", 0.25, 0.2904, 0.2044], ["S", "4b", 0.25, 0.4103, 0.6973]], "relaxed_in": "r²SCAN+rVV10", "starting_structure": "a calculated one from the Alexandria database"}, "ground_state": {"method": "r²SCAN+rVV10", "program": "dft", "energy_above_hull_meV_per_atom": 43, "magnetic_order": "none"}, "notes_on_the_results": {"notes": ["Without the coupling, neither edge is a threefold level that lies clear of the other bands, so no split-off energy is given.", "Spins at the valence edge: the band's two branches lie 15 meV apart, with their spins along [0 1 0]. The edge is a valley away from the k-points at which time reversal makes them meet, so it has no linear coefficient. Of such points the band comes nearest to the edge at the zone-boundary point k = (0, 1, 0), 95 meV lower, near which its branches part by 2αk, with α of 0.12 eV Å along [0 1 0] and next to nothing across it.", "Spins at the conduction edge: the band's two branches lie 15 meV apart. The edge lies 0.020 Å⁻¹ from the zone-boundary point k = (0, 1, 0), where time reversal makes them meet, and 3.7 meV lower than the band there. Near that point they part by 2αk, with a linear coefficient α of 0.44 eV Å along [1 0 0], 0.12 along [0 1 0], and next to nothing at right angles to both. The spins turn the opposite way to k as k goes round the point, in Dresselhaus's pattern. Their component along any one axis makes up at most 75% of their squared length, with each direction of k weighted by its splitting squared. Rashba's pattern makes up 6% of the spins' squared length, with the same weights.", "The remaining notes are on the crystal's structure and ground state.", "Learned potentials relaxed some other structures of this formula and put them higher, and DFT didn't calculate them, so one may still be lower."]}, "run_times": {"this_property": ["r²SCAN single point, 2 runs (10 atoms): 5 s (40 k-points) and 26 s (144 k-points) on 4 vCPUs.", "r²SCAN single point with band energies, 2 runs (10 atoms, 40 k-points): 6 s (bands at 11 k-points) and 10 s (bands at 62 k-points) on 4 vCPUs (AMD EPYC 9R45).", "r²SCAN+SOC single point with band energies (10 atoms, 40 k-points, with a search for the band edges over many further k-points): 35 s on 16 vCPUs (AMD EPYC).", "Together these used 12 vCPU-minutes."]}}